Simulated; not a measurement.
{"formula": "BaAc2MnS5", "space_group": "I4/mcm", "property": "band gap", "method": {"name": "HSE06, without phonons or spin–orbit coupling, but for the values that name the coupling", "program": "dft", "known_error": "In our tests on eight chalcogenides of divalent manganese, HSE06 missed the measured gap by 0.3 eV on average, and was about 1 eV too narrow in the one oxide."}, "notes": ["Excitations within a partly filled d shell can absorb light far below this gap.", "That is with the moments along c, and is only an estimate, since a magnet's band edges may be other states in the two methods.", "Coordinates of k are in the reciprocal axes of the conventional cell.", "The remaining notes are on the crystal's structure and ground state.", "r²SCAN+rVV10 can choose the wrong magnetic order, or give one to a crystal that really has none."], "values": {"band_gap_eV": 2.61, "gap_type": "indirect", "valence_top_at": "Γ", "conduction_bottom_at": "zone-boundary point k = (0, 0, 1)", "least_direct_gap_eV": 2.79, "least_direct_gap_at": "zone-boundary point k = (0, 0, 1)", "band_gap_with_spin_orbit_eV": 2.57}, "structure": {"cell": {"a": 8.201, "c": 13.841}, "sites": [["Ba", "4a", 0, 0, 0.25], ["Mn", "4b", 0, 0.5, 0.25], ["Ac", "8h", 0.1616, 0.6616, 0], ["S", "4c", 0, 0, 0], ["S", "16l", 0.1515, 0.6515, 0.3612]], "relaxed_in": "r²SCAN+rVV10", "starting_structure": "a guess, made by putting other elements into another crystal's structure, and relaxing or resizing it with learned potentials"}, "ground_state": {"method": "r²SCAN+rVV10", "program": "dft", "energy_above_hull_meV_per_atom": 0, "band_gap_eV": 1.89, "band_gap_with_spin_orbit_eV": 1.86, "magnetic_order": "antiferromagnetic"}, "notes_on_the_results": {"notes": ["The gap with spin–orbit coupling is HSE06's, less the 0.04 eV that the coupling takes from the gap in r²SCAN+rVV10 on this structure."]}, "run_times": {"this_property": ["HSE06 single point with band energies (18 atoms, 2×2×2 k-mesh, bands at 2 k-points, spin-polarised): 68 s on 32 vCPUs (Intel Xeon)."]}}